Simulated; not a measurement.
{"series": "Ru(dmpd)2* → Ru(CH3C(CH)CHC(CH2)CH3)(dmpd)* + H* (dmpd is 2,4-dimethylpentadienyl, C7H11) on Ru(0001)", "what_changes": "the layer that covers the face", "about": "These values are gathered from the members' own records, and the series may have further members that aren't given here. A pair of members is compared in the methods that have both. The methods disagree on it if two put it in opposite orders, each by more than any stated margin, and it's otherwise too close to tell if one is within that margin. Signs are counted likewise. A percentage is null where the mean size is within the margin. Agreement between methods doesn't show that they're right.", "quantities": [{"quantity": "the top above the free molecule, in eV", "methods_and_checks": ["Plane-wave PAW DFT. rev-vdW-DF2 made the structures and vibrations, from starts that learned potentials proposed, and r²SCAN+rVV10, optB88-vdW and RPBE are single points on those structures. optB88-vdW is close kin to rev-vdW-DF2, so their agreement shows little. RPBE has no dispersion, so it binds large fragments too weakly, to the slab and to each other. A star marks what is adsorbed. Energies are electronic, with no zero-point energy unless they say so. PET-MAD ran with D3 dispersion. A covered cell keeps its whole layer, and no barrier to getting through that is counted. Against 15 barriers of small molecules on Ru, Rh, Ir and NiAl, derived from measurements (three are those of functionals that match molecular beams, one of them RPBE), the mean absolute error was 0.41 eV (46% of the mean size) in rev-vdW-DF2, 0.50 (55%) in r²SCAN+rVV10, 0.35 (39%) in optB88-vdW and 0.16 (18%) in RPBE. On average rev-vdW-DF2 put the 7 from the gas 0.56 eV (77%) too low, the 5 splittings on the surface 0.29 eV (31%) too low and the 3 recombinations 0.28 eV (22%) too high. In rev-vdW-DF2, 29 differences between them of over 0.2 eV (0.87 on average) were 58% off, and 86% had the right sign. So rev-vdW-DF2 missed our pass mark (0.2 eV and 25%, with differences under 50% off and 85% right in sign). RPBE met it. Trends between faces are barely tested. No measured case had a halogen, a precursor or a large ligand, or was on Mo or a silicide. That check is of clean faces. Among spectators only two values were checked, water's binding among O on Ru and CO's barrier to burning among O on Rh (with 0.44 of a layer, against the measured 0.5), and the mean absolute error was 0.18 eV (20% of the mean size) in rev-vdW-DF2, 0.33 (37%) in r²SCAN+rVV10, 0.18 (21%) in optB88-vdW and 0.27 (30%) in RPBE. These are too few for a pass."], "members": [{"member": "none", "rev-vdW-DF2": -1.23, "r²SCAN+rVV10": -1.71, "optB88-vdW": -1.13, "RPBE": 1.31}, {"member": "dmpd*, 1 in the cell, or 0.6 a nm² (dmpd is 2,4-dimethylpentadienyl, C7H11)", "note": "Its own record lists doubts.", "rev-vdW-DF2": -1.03, "r²SCAN+rVV10": -1.5, "optB88-vdW": -1.01, "RPBE": 1.73}, {"member": "dmpd*, 2 in the cell, or 1.3 a nm² (dmpd is 2,4-dimethylpentadienyl, C7H11)", "note": "Its own record lists doubts.", "rev-vdW-DF2": -0.69, "r²SCAN+rVV10": -1.05, "optB88-vdW": -0.8, "RPBE": 2.26}, {"member": "NH*, 6 in the cell, or 3.8 a nm²", "note": "Its own record lists doubts.", "rev-vdW-DF2": -0.56, "r²SCAN+rVV10": -1.01, "optB88-vdW": -0.51, "RPBE": 2.09}, {"member": "H*, 8 in the cell, or 5.0 a nm²", "note": "Its own record lists doubts.", "rev-vdW-DF2": -1.11, "r²SCAN+rVV10": -1.56, "optB88-vdW": -1.03, "RPBE": 1.48}, {"member": "O*, 8 in the cell, or 5.0 a nm²", "note": "Its own record lists doubts.", "rev-vdW-DF2": -0.99, "r²SCAN+rVV10": -1.42, "optB88-vdW": -0.94, "RPBE": 1.77}, {"member": "CO*, 12 in the cell, or 7.5 a nm²", "note": "Its own record lists doubts.", "rev-vdW-DF2": -0.85, "r²SCAN+rVV10": -1.11, "optB88-vdW": -0.51, "RPBE": 3.69}, {"member": "NH*, 12 in the cell, or 7.5 a nm²", "note": "Its own record lists doubts. ", "rev-vdW-DF2": 0.31, "r²SCAN+rVV10": -0.23, "optB88-vdW": 0.32, "RPBE": 3.3}, {"member": "O*, 12 in the cell, or 7.5 a nm²", "note": "Its own record lists doubts.", "rev-vdW-DF2": -0.78, "r²SCAN+rVV10": -1.17, "optB88-vdW": -0.8, "RPBE": 1.99}, {"member": "H*, 16 in the cell, or 10.1 a nm²", "note": "Its own record lists doubts.", "rev-vdW-DF2": -0.83, "r²SCAN+rVV10": -1.24, "optB88-vdW": -0.8, "RPBE": 1.71}], "agreement": {"margin": 0.05, "all methods but RPBE": {"on_each_member's_sign": {"agree": 9, "disagree": 1}, "on_each_pair's_order": {"agree": 35, "disagree": 2, "too_close_to_tell": 8}}, "all methods": {"on_each_member's_sign": {"agree": 0, "disagree": 10}, "on_each_pair's_order": {"agree": 32, "disagree": 6, "too_close_to_tell": 7}}, "r²SCAN+rVV10 against rev-vdW-DF2": {"on_each_member's_sign": {"agree": 9, "disagree": 1}, "on_each_pair's_order": {"agree": 40, "disagree": 1, "too_close_to_tell": 4}, "mean_difference": -0.424, "mean_absolute_difference_as_percent_of_the_mean_size": 50.6, "mean_absolute_difference_in_changes_between_members_as_percent_of_their_mean_size": 19.4}, "optB88-vdW against rev-vdW-DF2": {"on_each_member's_sign": {"agree": 10, "disagree": 0}, "on_each_pair's_order": {"agree": 36, "disagree": 2, "too_close_to_tell": 7}, "mean_difference": 0.055, "mean_absolute_difference_as_percent_of_the_mean_size": 9.7, "mean_absolute_difference_in_changes_between_members_as_percent_of_their_mean_size": 26.7}, "RPBE against rev-vdW-DF2": {"on_each_member's_sign": {"agree": 1, "disagree": 9}, "on_each_pair's_order": {"agree": 35, "disagree": 6, "too_close_to_tell": 4}, "mean_difference": 2.91, "mean_absolute_difference_as_percent_of_the_mean_size": 347.1, "mean_absolute_difference_in_changes_between_members_as_percent_of_their_mean_size": 116.2}}}]}